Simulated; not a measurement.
{"formula": "C12H14N4O4", "space_group": "P-1", "property": "relaxed structure and formation energy", "method": {"name": "r²SCAN+rVV10", "program": "dft", "known_error": "On molecular and organic crystals with hydrogen in our tests, none with a Hubbard U, it put 14 formation energies 0.1 eV per atom below their measured enthalpies, and made volumes 5% too small, on average. Its competing phases and elements may have used any of our builds. Put on one zero, their energies agreed within 0.13 meV per atom in nine of ten, but about one magnetic run in fifty ended in another state."}, "notes": ["The hull is built from a list of measured and predicted phases of these elements, in the same method. Most of those were relaxed by a learned potential and then loosely by DFT, which in a few left the potential's cell as it was.", "The formation energy leaves out zero-point energy, which matters with so much hydrogen, and in our tests those of compounds rich in N–H bonds lay 0.06 to 0.19 eV per atom below their measured enthalpies.", "The cohesive energy is relative to free atoms, and not to free molecules.", "An organic compound can lie far above the hull and still keep, since its bonds change only over high barriers.", "The groups are judged by their atoms' distances, and leave out bonds to metals.", "A label such as C1 counts that element's sites, in the structure's order.", "The formation energy is relative to graphite, H₂ molecules, O₂ molecules and N₂ molecules.", "Our list of phases has no other structure of this formula, so none was compared."], "caution": "Some of these results are doubtful; see the notes after them.", "values": {"formation_energy_eV_per_atom": -0.096, "energy_above_hull_meV_per_atom": 398, "cohesive_energy_eV_per_atom": 4.68, "band_gap_eV": 1.79, "gap_is_direct": false, "least_direct_gap_eV": 1.83, "density_g_per_cm3": 1.57, "volume_Å3_per_atom": 8.63, "magnetic_order": "none", "covalent_groups_of_non_metals_per_formula_unit": {"C12H14N4O4": 1}, "dimensions_of_bonding": 0, "is_polar": false, "nearest_neighbours_Å": {"H–N": 1.02, "C–H": 1.08, "O–N": 1.23, "C–N": 1.29}, "neighbours": {"C1, C2, C3, C5 and C10": "2 H at 1.09 to 1.10 Å (106 to 107° apart) and 2 C at 1.50 to 1.54 Å (C–C–C 109 to 113°)", "C4, C8 and C11": "1 H at 1.08 Å and 2 C at 1.36 to 1.42 Å (C–C–C 120 to 121°)", "C6, C7, C9 and C12": "2 C at 1.38 to 1.50 Å and 1 N at 1.29 to 1.44 Å", "H1, H2, H3, H4, H5, H6, H7, H8, H10, H11, H12, H13 and H14": "1 C at 1.08 to 1.10 Å", "H9": "1 N at 1.02 Å, facing 1 O at 1.84 Å (N–H···O 129°)", "O1, O2, O3 and O4": "1 N at 1.23 to 1.24 Å", "N1 and N2": "2 O at 1.23 to 1.24 Å (122 to 123° apart) and 1 C at 1.43 to 1.44 Å", "N3": "1 H at 1.02 Å, 1 C at 1.34 Å and 1 N at 1.37 Å (C–N–N 120°)", "N4": "1 C at 1.29 Å and 1 N at 1.37 Å (C–N–N 117°)"}, "lowest_mixture_of_other_formulas": [{"formula": "NH4CH2O2N", "space_group": "Ibam", "share_of_atoms": 0.485, "formation_energy_eV_per_atom": -0.731, "structure_is_from": "the Materials Project"}, {"formula": "C", "share_of_atoms": 0.309}, {"formula": "NH3·H2O", "space_group": "Pbca", "share_of_atoms": 0.206, "formation_energy_eV_per_atom": -0.675}], "energy_above_that_mixture_meV_per_atom": 398}, "structure": {"cell": {"a": 6.798, "b": 7.722, "c": 11.6, "alpha": 89.13, "beta": 78.14, "gamma": 80.24}, "sites": [["C", "2i", 0.0081, 0.2207, 0.1231], ["C", "2i", 0.1112, 0.228, -0.006], ["C", "2i", 0.1618, 0.1404, 0.1978], ["C", "2i", 0.2325, 0.6437, 0.4966], ["C", "2i", 0.2737, 0.3442, 0.9832], ["C", "2i", 0.3001, 0.6857, 0.3785], ["C", "2i", 0.348, 0.2259, 0.1766], ["C", "2i", 0.3378, 0.6774, 0.5797], ["C", "2i", 0.4219, 0.2012, 0.5711], ["C", "2i", 0.4366, 0.2673, 0.052], ["C", "2i", 0.4691, 0.7651, 0.3453], ["C", "2i", 0.4826, 0.2467, 0.4506], ["H", "2i", -0.0001, 0.2768, 0.9403], ["H", "2i", 0.0587, 0.6452, 0.8444], ["H", "2i", 0.1157, 0.8553, 0.8643], ["H", "2i", 0.0852, 0.1432, 0.2904], ["H", "2i", 0.0977, 0.5841, 0.5219], ["H", "2i", 0.1817, 0.095, 0.9601], ["H", "2i", 0.2109, 0.0005, 0.1726], ["H", "2i", 0.2019, 0.4752, 0.0194], ["H", "2i", 0.2533, 0.161, 0.394], ["H", "2i", 0.2878, 0.6457, 0.6709], ["H", "2i", 0.3465, 0.3614, 0.8917], ["H", "2i", 0.4508, 0.6477, 0.9476], ["H", "2i", 0.4797, 0.1996, 0.7449], ["H", "2i", 0.5202, 0.1433, 0.008], ["O", "2i", 0.0502, 0.5634, 0.3201], ["O", "2i", 0.1406, 0.0911, 0.5419], ["O", "2i", 0.2056, 0.0813, 0.717], ["O", "2i", 0.256, 0.6839, 0.1874], ["N", "2i", 0.1952, 0.6427, 0.2897], ["N", "2i", 0.2462, 0.1202, 0.613], ["N", "2i", 0.3788, 0.2188, 0.3678], ["N", "2i", 0.4473, 0.263, 0.2539]], "relaxed_in": "r²SCAN+rVV10", "before_relaxation": {"source": "a measured one from the Crystallography Open Database", "space_group": "P-1", "cell": {"a": 6.97, "b": 8.044, "c": 11.806, "alpha": 87.91, "beta": 79.86, "gamma": 81.88}, "sites": [["C", "2i", 0.0153, 0.2196, 0.1285], ["C", "2i", 0.1091, 0.2344, 0.0032], ["C", "2i", 0.1634, 0.1366, 0.2014], ["C", "2i", 0.2436, 0.6426, 0.4948], ["C", "2i", 0.2766, 0.3378, 0.9925], ["C", "2i", 0.3058, 0.6826, 0.3792], ["C", "2i", 0.3472, 0.2189, 0.1832], ["C", "2i", 0.3478, 0.6779, 0.5756], ["C", "2i", 0.4225, 0.2043, 0.5725], ["C", "2i", 0.4325, 0.2582, 0.0603], ["C", "2i", 0.4701, 0.7593, 0.3455], ["C", "2i", 0.4784, 0.2452, 0.4544], ["H", "2i", 0.0116, 0.2873, 0.9591], ["H", "2i", 0.0382, 0.6693, 0.842], ["H", "2i", 0.0926, 0.8461, 0.8656], ["H", "2i", 0.1035, 0.1432, 0.282], ["H", "2i", 0.1307, 0.5917, 0.5163], ["H", "2i", 0.1583, 0.1234, 0.9723], ["H", "2i", 0.1977, 0.0188, 0.1817], ["H", "2i", 0.226, 0.45, 0.0208], ["H", "2i", 0.2682, 0.1691, 0.3904], ["H", "2i", 0.3046, 0.6512, 0.6523], ["H", "2i", 0.3352, 0.3473, 0.9121], ["H", "2i", 0.4708, 0.666, 0.9402], ["H", "2i", 0.4907, 0.2134, 0.7315], ["H", "2i", 0.4994, 0.1554, 0.0231], ["O", "2i", 0.0546, 0.5639, 0.3233], ["O", "2i", 0.1441, 0.0922, 0.5466], ["O", "2i", 0.2134, 0.0879, 0.7172], ["O", "2i", 0.2497, 0.6825, 0.1922], ["N", "2i", 0.1956, 0.641, 0.2922], ["N", "2i", 0.2498, 0.1234, 0.6149], ["N", "2i", 0.3746, 0.2139, 0.3725], ["N", "2i", 0.4436, 0.2557, 0.2591]]}}, "measured": ["Measured at an unlisted temperature: a = 6.970 Å, b = 8.044 Å, c = 11.806 Å, α = 87.91°, β = 79.86° and γ = 81.88° (Acta Crystallographica E, 2003; COD 2203020). The relaxed volume is 9.0% smaller. In the measured cell, the relaxed fractional coordinates put every atom but H within 0.13 Å of its measured place, and every H within 0.29 Å. A measured place of H is often rough, above all where it was found with X-rays, which hardly see H and put it too near the atom that it is bonded to."], "notes_on_the_results": {"notes": ["DFT reaches this structure both by itself and after a learned potential has taken the relaxation's first steps. No distortion of lower symmetry was looked for, except any that an order of spins or orbitals brings, so the crystal may be unstable against one.", "Its volume ends 9% smaller than in the measured structure from which it began. The calculation leaves out thermal and zero-point expansion.", "The strongest bonds, judged by their lengths, form separate C₁₂H₁₄O₄N₄ groups, and the shortest contact between those is H–H at 2.08 Å. Between atoms other than H it is O–O at 2.88 Å.", "No moments survive from a start with parallel spins.", "The band gap is indirect, from the zone-boundary point k = (0.5, 0.5, 0.5) to the zone-boundary point k = (0, 0, 0.5). The least direct gap lies at a point near k = (0, 0.4, −0.4). Here k is in the reciprocal axes of the conventional cell.", "In our tests on crystals of molecules, so narrow a gap in r²SCAN+rVV10 was typically 25 to 40% narrower than HSE06's, which may itself be too narrow."]}, "run_times": {"relaxation_and_ground_state": ["The learned potential PET-MAD, first guess at the structure, which DFT may not use (68 atoms): 59 s on 4 vCPUs (AMD EPYC).", "r²SCAN+rVV10 single point, 2 runs (68 atoms, 18 k-points, spin-polarised): 13 to 15 s each on 16 vCPUs (AMD EPYC).", "r²SCAN+rVV10 relaxation, 5 runs (68 atoms): from 9 s (18 k-points, 2 steps) to 56 s (18 k-points, 16 steps) on 16 vCPUs, summing to 2.1 min.", "r²SCAN+rVV10 single point with band energies, 2 runs (68 atoms, 18 k-points): 14 s (bands at 51 k-points) and 24 s (bands at 95 k-points) on 16 vCPUs (AMD EPYC).", "Together these used 56 vCPU-minutes."]}}